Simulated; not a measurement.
{"formula": "C15H14BrN3O2S", "space_group": "P-1", "property": "effective masses", "method": {"name": "r²SCAN+rVV10 without spin–orbit coupling or phonons, as the bare bands' conductivity masses, averaged over each edge's carriers at 300 K", "program": "The DFT code and BoltzTraP2 26.3.1"}, "notes": ["A carrier's mass is the harmonic mean over directions.", "The distance to the next band is the least at one k-point, among the states within 0.1 eV of the edge.", "Coordinates of k are in the reciprocal axes of the conventional cell.", "The remaining notes are on the crystal's structure and ground state.", "In a crystal of molecules, the gap in r²SCAN+rVV10 was typically 35 to 45% narrower than by G₀W₀ in our tests."], "structure": {"cell": {"a": 6.078, "b": 10.53, "c": 12.342, "alpha": 99.91, "beta": 91.29, "gamma": 106.11}, "sites": [["C", "2i", 0.0029, 0.2585, 0.0542], ["C", "2i", 0.079, 0.1125, 0.894], ["C", "2i", 0.0893, 0.858, 0.1697], ["C", "2i", 0.1229, 0.169, 0.0063], ["C", "2i", 0.1545, 0.7111, 0.0109], ["C", "2i", 0.2066, 0.7692, 0.1225], ["C", "2i", 0.2576, 0.5187, 0.3573], ["C", "2i", 0.2787, 0.8898, 0.3464], ["C", "2i", 0.2998, 0.5834, 0.4667], ["C", "2i", 0.2996, 0.1388, 0.0684], ["C", "2i", 0.3353, 0.2777, 0.5753], ["C", "2i", 0.3764, 0.3454, 0.6844], ["C", "2i", 0.405, 0.8035, 0.6741], ["C", "2i", 0.4196, 0.5537, 0.2815], ["C", "2i", 0.502, 0.6865, 0.5], ["H", "2i", 0.0419, 0.3047, 0.1404], ["H", "2i", 0.1001, 0.4381, 0.3319], ["H", "2i", 0.1361, 0.9856, 0.7708], ["H", "2i", 0.1797, 0.5537, 0.5274], ["H", "2i", 0.1776, 0.1981, 0.5486], ["H", "2i", 0.2215, 0.7837, 0.353], ["H", "2i", 0.2487, 0.3185, 0.7429], ["H", "2i", 0.282, 0.9517, 0.427], ["H", "2i", 0.3311, 0.7424, 0.1711], ["H", "2i", 0.301, 0.2461, 0.3485], ["H", "2i", 0.4036, 0.0817, 0.0224], ["H", "2i", 0.3866, 0.5017, 0.1964], ["H", "2i", 0.3738, 0.8902, 0.8315], ["H", "2i", 0.4497, 0.9138, 0.3156], ["O", "2i", 0.1185, 0.9211, 0.2762], ["O", "2i", 0.1988, 0.0304, 0.8468], ["N", "2i", 0.3426, 0.1825, 0.1729], ["N", "2i", 0.472, 0.8432, 0.7829], ["N", "2i", 0.4516, 0.2489, 0.3881], ["S", "2i", 0.1603, 0.8284, 0.6263], ["Br", "2i", 0.2932, 0.5759, 0.9517]], "relaxed_in": "r²SCAN+rVV10", "starting_structure": "a measured one from the Crystallography Open Database"}, "values": {"electron_mass_mₑ": 5.1, "electron_masses_by_direction_mₑ": {"at 31° from the normal to the bc plane": 2.6, "at 6° from [1−1−1]": 6.7, "at 22° from [11−1]": 19}, "electron_density_of_states_mass_mₑ": 5.3, "effective_density_of_conduction_states_at_300_K_per_cm3": 3.1e+20, "conduction_bottom_at": "zone-boundary point k = (0.5, −0.5, 0.5)", "distance_to_the_next_conduction_band_eV": 0.12, "hole_mass_mₑ": 8.0, "hole_masses_by_direction_mₑ": {"at 11° from the normal to the ac plane": 4.2, "at 4° from a": 9.0, "at 2° from the normal to the ab plane": 42}, "hole_density_of_states_mass_mₑ": 7.9, "effective_density_of_valence_states_at_300_K_per_cm3": 5.6e+20, "valence_top_at": "near k = (0.26, 0.35, 0.1)", "distance_to_the_next_valence_band_eV": 0.01}, "ground_state": {"method": "r²SCAN+rVV10", "program": "dft", "energy_above_hull_meV_per_atom": 284, "magnetic_order": "none"}, "notes_on_the_results": {"notes": ["The remaining notes are on the crystal's structure and ground state.", "Its volume ends 6% smaller than in the measured structure from which it began. The calculation leaves out thermal and zero-point expansion."], "on_the_method": {"known_error": "We have no test on crystals of molecules or on bands as narrow as its electrons' and holes', whose masses depend strongly on the functional, and whose real carriers often hop as small polarons."}}, "run_times": {"this_property": ["r²SCAN+rVV10 single point with band energies, 6 runs (72 atoms, 16 k-points): from 10 s (bands at 2 k-points) to 1.7 min (bands at 320 k-points) on 16 vCPUs, summing to 5.0 min.", "BoltzTraP2, band interpolation and Boltzmann transport (72 atoms, 7 bands, 550 irreducible k-points): 5 s on 4 vCPUs (Intel Xeon).", "Together these used 81 vCPU-minutes."]}}